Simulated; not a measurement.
{"formula": "La3AuSn3", "space_group": "C2/m", "property": "Mössbauer parameters", "of": {"nucleus": "119Sn"}, "method": {"name": "r²SCAN", "program": "dft", "known_error": "In our tests its isomer shifts missed 27 measured ones by 0.12 mm/s on average, and its splittings were typically a quarter off, and too large for tin(II)."}, "notes": ["The parameters are for atoms at rest. Velocities are for the γ ray of 23.87 keV. The splitting has the sign of eQVzz, for the excited level's tabulated quadrupole moment Q of −132 mb (Stone, IAEA, INDC(NDS)-0833, 2021). A site's number counts its element's sites in the structure's order.", "The isomer shift is against CaSnO₃ or SnO₂, from the density at the nucleus by a straight line that is fitted to the measured shifts of 27 sites. How well it ranks similar crystals hasn't been tested.", "Spin–orbit coupling is left out, which can move the gradients at and beside Au and Sn. In our tests it moved some heavy elements' by next to nothing, and Bi's in Bi₂Se₃ by over half.", "Where the asymmetry is near 1, the signs and Vzz's axis say little."], "values": {"sites": {"Sn1": {"isomer_shift_mm_per_s": 1.9, "quadrupole_splitting_mm_per_s": -1.34, "Vzz_1e21_V_per_m2": 15.5, "asymmetry": 0.52, "Vzz_axis": "at 66° to its shortest bond (to Au)"}, "Sn2": {"isomer_shift_mm_per_s": 1.98, "quadrupole_splitting_mm_per_s": 1.26, "Vzz_1e21_V_per_m2": -15.2, "asymmetry": 0.19, "Vzz_axis": "along b"}, "Sn3": {"isomer_shift_mm_per_s": 1.92, "quadrupole_splitting_mm_per_s": 1.25, "Vzz_1e21_V_per_m2": -13.4, "asymmetry": 0.88, "Vzz_axis": "along b"}}, "mean_isomer_shift_mm_per_s": 1.93}, "structure": {"cell": {"a": 11.798, "b": 4.753, "c": 15.646, "beta": 110.07}, "sites": [["La", "4i", 0.0329, 0, 0.383], ["La", "4i", 0.0984, 0, 0.9228], ["La", "4i", 0.241, 0, 0.2304], ["Au", "4i", 0.2614, 0, 0.6112], ["Sn", "4i", 0.3597, 0, 0.4579], ["Sn", "4i", 0.3748, 0, 0.9237], ["Sn", "4i", 0.4733, 0, 0.7676]], "relaxed_in": "r²SCAN", "starting_structure": "a calculated one from the Alexandria database"}, "ground_state": {"method": "r²SCAN", "program": "dft", "energy_above_hull_meV_per_atom": 27, "magnetic_order": "none"}, "notes_on_the_results": {"notes": ["By Löwdin's projections, Sn1's valence shell holds 1.45 s and 3.04 p electrons, of which the p orbital along the axis of Vzz holds 0.87 electrons, and the two across it 1.09 each on average; Sn2's valence shell holds 1.38 s and 2.95 p electrons, of which the p orbital along the axis of Vzz holds 1.11 electrons, and the two across it 0.92 each on average; Sn3's valence shell holds 1.39 s and 3.04 p electrons, of which the p orbital along the axis of Vzz holds 1.10 electrons, and the two across it 0.97 each on average. These counts move charge from anions to cations, so they compare only between sites with like neighbours, and to about 0.03 electron. In our tests such counts followed large changes of a gradient, but not always those of about 10%. In a few test crystals an s electron was worth about +3.6 mm/s of shift, and a p electron −0.4."]}, "run_times": {"this_property": ["r²SCAN single point with electric field gradients, 2 runs (14 atoms): 20 s (288 k-points) and 38 s (540 k-points) on 16 vCPUs (AMD EPYC).", "r²SCAN single point (14 atoms, 288 k-points): 34 s on 16 vCPUs (AMD EPYC).", "Together these used 25 vCPU-minutes."]}}